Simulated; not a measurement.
{"formula": "TiH2", "space_group": "I4/mmm", "property": "optical response and colour of a metal", "method": {"name": "r²SCAN", "program": "dft", "known_error": "In our tests on 21 metals, its reflectance near 633 nm missed the measured one by 4 percentage points in the median, but by 19 to 28 in copper, TiN and AuAl₂, and in an earlier test by 38 in VN."}, "notes": ["The spectrum is that of independent particles, without local fields or spin–orbit coupling. The free electrons' damping isn't calculated, but taken as 0.1 eV. The transitions between bands are smeared by 0.1 eV, and their lifetimes, which would smooth peaks and dips, are left out.", "A reflectance is a flat surface's at normal incidence, and the colour is that of its mirror reflection in daylight. They and ε are means over polarisations. The film is free-standing and has that mean ε, and the sunlight is AM1.5G. The sphere is far smaller than the wavelength, and a value for a range is a mean over photon energy.", "The lowest plasmon is taken as the first energy at which ε₁ rises through zero with an ε₂ under 2, or under 5 if that zero is sharp. The strongest peak of energy loss can lie far higher. Over 8 eV ε₁ often grazes zero, so the plasmon can be many eV wide, and another zero could have counted. Its energy hasn't been tested against measurement."], "structure": {"cell": {"a": 3.195, "c": 4.171}, "sites": [["Ti", "2a", 0, 0, 0], ["H", "4d", 0, 0.5, 0.25]], "relaxed_in": "r²SCAN", "starting_structure": "a measured one, of the deuterated compound, from the Crystallography Open Database"}, "values": {"unscreened_plasma_energy_of_free_electrons_eV": 3.27, "least_unscreened_plasma_energy_over_polarisations_eV": 3.2, "polarisation_of_plasmon_and_onset": "none, as they are those of the mean ε", "lowest_plasmon_eV": 8.46, "interband_onset_eV": null, "reflectance_percent": {"450 nm": 49, "550 nm": 53, "633 nm": 55, "650 nm": 55}, "permittivity_at_633_nm": {"ε1": -3.0, "ε2": 18}, "interband_ε2": {"0.5 eV": 49, "0.75 eV": 40, "1 eV": 36, "1.25 eV": 30, "1.5 eV": 26, "2 eV": 17, "3 eV": 11, "5 eV": 4.0}, "plasmonic_quality_−ε1/ε2_at_633_nm": 0.17, "colour_CIELAB": {"L*": 78, "a*": 1, "b*": 4, "C*": 4}, "sunlight_absorbed_by_an_opaque_piece_percent": 43, "daylight_through_a_10_nm_film_percent": 28, "width_of_hyperbolic_range_eV": 0.0, "absorption_of_a_small_sphere_in_water_um2_per_um3": {"400 to 700 nm": 19, "700 to 1350 nm": 5.4}, "mean_interband_ε2_from_800_to_2500_nm": 35}, "ground_state": {"method": "r²SCAN", "program": "dft", "energy_above_hull_meV_per_atom": 0, "magnetic_order": "none"}, "notes_on_the_results": {"notes": ["The free electrons' plasma energy is 3.27 eV (3.2 across c and 3.4 along c). The mean ε₁ first rises through zero at 0.70 eV, but with an ε₂ of 44 that is too damped to count as a plasmon. The lowest zero that is sharp, or has little loss, is the plasmon at 8.46 eV.", "Up to 8 eV, the mean ε₂ of the transitions between bands has a local peak of 5.1 at 5.8 eV. It is already over 1 at 0.3 eV, the lowest energy that is looked at, so no onset is given. A clear window, in which it stays under 1 just above the plasmon, is looked for only where the plasmon lies under 5 eV.", "At 633 nm, depending on the polarisation, it reflects 53% across c and 59% along c, a contrast of 6 points.", "Between 0.5 and 5 eV, a small sphere of it in water absorbs with its most prominent peak at 4.30 eV, where its cross-section for each volume is 76 μm² per μm³ and ε is −2.5 + 4.5i for the polarisation that absorbs most. The sphere's plasmon needs ε₁ near −3.5 and a small ε₂.", "From 4.37 eV to 5.06 eV, ε₁ is negative for one polarisation and positive for another, and that is the widest of several such stretches. But to count as hyperbolic it has to be larger in size than ε₂ in both, and no such range is 0.05 eV wide. Within that stretch it comes nearest at 4.74 eV, where ε is 0.88 + 4.2i across c and −0.82 + 3.9i along c."]}, "run_times": {"this_property": ["r²SCAN single point with independent-particle optics (3 atoms, 14×14×14 k-mesh, 14 empty bands): 75 s on 4 vCPUs (AMD EPYC)."]}}